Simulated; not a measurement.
{"series": "Selective deposition: Ta(NMe₂)₅ [pentakis(dimethylamido)tantalum], after each inhibitor, on two surfaces. The first is bare Ru(0001), and the second is amorphous SiO₂ with 4.1 OH per nm²", "what_changes": "the inhibitor", "about": "These values are gathered from the members' own records, and the series may have further members that aren't given here. A pair of members is compared in the methods that have both. The methods disagree on it if two put it in opposite orders, each by more than any stated margin, and it's otherwise too close to tell if one is within that margin. Signs are counted likewise. A percentage is null where the mean size is within the margin. Agreement between methods doesn't show that they're right.", "quantities": [{"quantity": "the inhibitor's binding energy on the first clean surface less that on the second, in eV, which is negative where the first binds it more strongly", "methods_and_checks": ["Plane-wave PAW DFT, on periodic slabs. Learned potentials quenched any glass and proposed the poses and paths, and r²SCAN+rVV10 refined the lowest, so it gives the structures, bond lengths and charges. The other functionals' energies are single points on those structures, with hybrids only where the slab has a gap. A lower pose or path may exist, and only a few sorts of first reaction were searched. This method's transition states missed our check against measurements: r²SCAN+rVV10 put 18 of 19, mostly of small molecules on silicon and metals, lower against the gas than experiments do, and was off by 0.38 eV on average (76% of their mean size, or 3.7 decades in a rate at 250 °C), and rev-vdW-DF2 by 0.30 eV (59%). A second check judged r²SCAN+rVV10's mean errors by pass marks that we fixed beforehand. Its measurements are mostly of small molecules, and its desorptions mostly of weakly bound ones, near 200 K. The 55 free-energy barriers to desorption from metals were 22% off, mostly too high, which passes, but is no better than guessing one value for all (rev-vdW-DF2 was 30% off, mostly too low, and misses). Without Au and Ag r²SCAN+rVV10's error is 32%, which would miss. The 31 on bare oxides and graphite were 18% off, which passes (rev-vdW-DF2 was 29% off, and misses). The 20 prefactors of desorption were 1.5 decades off, mostly too high, which only just passes, but is no better than guessing one value for all. The 16 free-energy barriers to a first reaction on metals were 26% off, mostly too low, which misses (rev-vdW-DF2 was 26% off, mostly too low, and misses). The 14 free-energy barriers to a layer's decomposition on metals were 51% off, mostly too high, which misses, and is no better than guessing one value for all (rev-vdW-DF2 was 50% off, and misses). The worst was four times too high, in a perfect layer that left its fragments no free site, and 3 more layers gave no value. The 10 chances that a precursor reacts at a collision were 4.2 decades off, too high in 8, which misses, and is no better than guessing one value for all (rev-vdW-DF2 was 4.0 decades off, too high in 8, and misses). About half of those references are our estimates from the dose that saturates a face, whereas the calculation is for its best site. The 12 chances that H₂ or CH₄ reacts at a collision with a metal were 1.6 decades off, too high in 12, which passes (rev-vdW-DF2 was 1.0 decades off, too high in 10, and passes). The 43 full layers' densities were 27% off, which misses. On metals the outcome was right for 42 of 43 molecules that react on heating, and 18 of 27 that leave whole, which misses. Another 5 of its slowest cases hadn't ended. No rate was checked for a precursor of Mo, Ru or Hf, on a native oxide, or for any precursor on a layer. These are calculated steps on ideal slabs, and no forecast of whether or where a film grows, even where the methods agree. A rule that we built on such steps called 22 of 50 published cases of selective deposition rightly (44%), where always saying “no selectivity” gets 25."], "members": [{"member": "AcOH [acetic acid]", "r²SCAN+rVV10": -0.01, "rev-vdW-DF2": 0.13, "optB88-vdW": 0.24}, {"member": "BuSH [butanethiol]", "r²SCAN+rVV10": -1.14, "rev-vdW-DF2": -0.87, "optB88-vdW": -0.57}, {"member": "Hacac [acetylacetone (enol)]", "r²SCAN+rVV10": -1.01, "rev-vdW-DF2": -0.6, "optB88-vdW": -0.2}, {"member": "SiMe₂(NMe₂)₂ [bis(dimethylamino)dimethylsilane]", "r²SCAN+rVV10": -0.78, "rev-vdW-DF2": -0.4, "optB88-vdW": -0.21}, {"member": "SiMe₃(NMe₂) [(dimethylamino)trimethylsilane]", "r²SCAN+rVV10": -0.37, "rev-vdW-DF2": -0.04, "optB88-vdW": 0.14}, {"member": "aniline", "r²SCAN+rVV10": -2.34, "rev-vdW-DF2": -2.0, "optB88-vdW": -1.44}], "agreement": {"margin": 0.05, "all methods": {"on_each_member's_sign": {"agree": 4, "disagree": 1, "too_close_to_tell": 1}, "on_each_pair's_order": {"agree": 14, "disagree": 0, "too_close_to_tell": 1}}, "rev-vdW-DF2 against r²SCAN+rVV10": {"on_each_member's_sign": {"agree": 4, "disagree": 0, "too_close_to_tell": 2}, "on_each_pair's_order": {"agree": 15, "disagree": 0}, "mean_difference": 0.312, "mean_absolute_difference_as_percent_of_the_mean_size": 33.1, "mean_absolute_difference_in_changes_between_members_as_percent_of_their_mean_size": 11.9}, "optB88-vdW against r²SCAN+rVV10": {"on_each_member's_sign": {"agree": 4, "disagree": 1, "too_close_to_tell": 1}, "on_each_pair's_order": {"agree": 14, "disagree": 0, "too_close_to_tell": 1}, "mean_difference": 0.602, "mean_absolute_difference_as_percent_of_the_mean_size": 63.9, "mean_absolute_difference_in_changes_between_members_as_percent_of_their_mean_size": 29.2}}}]}